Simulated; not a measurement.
{"formula": "OsSi2", "space_group": "C2/m", "property": "Seebeck coefficient against doping and temperature", "of": {"carriers": "holes"}, "method": {"name": "Boltzmann equation at a constant relaxation time, on HSE06's bands with spin–orbit coupling, as our own script fitted them to its levels and r²SCAN's", "program": "The DFT code and BoltzTraP2 26.3.1", "known_error": "In our tests on five undoped semimetals at 300 K, it had the wrong sign in two, and missed the measured coefficients by 8 to 79 μV/K, while it gave another, Fe₂VAl, a false gap of about 1 eV. In later tests with the DFT code on ScAs and WSi₂, whose bands overlap by over 1 eV, it had the right signs, and missed their small coefficients by up to 7 μV/K. Our only test on a doped crystal whose bands overlap by over 0.1 eV in r²SCAN was Cu₃SbSe₄, which is really a semiconductor, and there it missed measured coefficients by up to 370 μV/K."}, "notes": ["BoltzTraP2 interpolated the bands from 667 k-points that symmetry leaves distinct, and misses further points near the edges by about 1 meV.", "In an intermetallic compound of a transition metal, HSE06 can make the gap far too wide.", "Each mass is that of one parabolic band with as many holes and the same conductivity or Seebeck coefficient. Those are of the holes alone, and count the undoped crystal's own among them.", "The values without an axis are for grains of all orientations side by side. In so low a symmetry the axes are the conductivity's principal ones, which are found anew at each doping and temperature.", "While one sign of carrier conducts, the coefficient depends on how the relaxation time changes with energy, and not on its length. The second set of values has scattering in proportion to the density of states, which in doped crystals missed measurements by more, nearly always falling short, and sometimes had the wrong sign.", "The highest power factor is sought among the dopings of 10¹⁷ to 10²¹ per cm³ that give the coefficient the carriers' own sign, and leave the Fermi level within 0.5 eV of the gap.", "Doping only moves the Fermi level in the static crystal's bands, which is crude at 10²¹ per cm³. Phonon drag and polarons are left out, and whether the crystal can be so doped or so heated isn't calculated.", "The remaining notes are on the crystal's structure and ground state.", "A real form can lie above another if it is made at high pressure or temperature. DFT can also misrank two forms, as r²SCAN puts rutile above anatase, and hcp Co above bcc."], "caution": "Some of these results are doubtful; see the notes after them.", "values": {"net_doping_per_cm3": [1e+18, 1e+19, 1e+20, 1e+21], "seebeck_coefficient_microvolt_per_K": {"300 K": [449, 384, 194, 40], "600 K": [91, 191, 250, 76], "900 K": [64, 89, 213, 104]}, "seebeck_coefficient_with_scattering_by_density_of_states_microvolt_per_K": {"300 K": [284, 349, 173, 37], "600 K": [-48, 56, 228, 70], "900 K": [-19, 3, 158, 94]}, "seebeck_coefficient_by_axis_microvolt_per_K": {"best conducting": {"300 K": [511, 385, 194, 40], "600 K": [232, 292, 254, 75], "900 K": [188, 204, 249, 103]}, "second": {"300 K": [252, 387, 201, 41], "600 K": [-125, -14, 240, 78], "900 K": [-112, -90, 115, 105]}, "third": {"300 K": [276, 370, 184, 43], "600 K": [-143, -34, 228, 82], "900 K": [-133, -112, 95, 110]}}, "conductivity_over_relaxation_time_1e18_per_ohm_m_s": {"300 K": [0.073, 0.57, 5.6, 53], "600 K": [1.2, 1.3, 5.6, 52], "900 K": [4.3, 4.3, 6.9, 51]}, "conductivity_over_relaxation_time_by_axis_1e18_per_ohm_m_s": {"best conducting": {"300 K": [0.16, 1.3, 13, 130], "600 K": [2.2, 2.7, 13, 120], "900 K": [7.6, 8.1, 15, 120]}, "second": {"300 K": [0.034, 0.22, 2.2, 23], "600 K": [0.9, 0.84, 2.4, 23], "900 K": [3.3, 3.2, 3.5, 22]}, "third": {"300 K": [0.02, 0.13, 1.2, 11], "600 K": [0.49, 0.45, 1.2, 11], "900 K": [1.8, 1.8, 1.8, 11]}}, "undoped_seebeck_coefficient_microvolt_per_K": {"300 K": 118, "600 K": 77, "900 K": 61}, "undoped_seebeck_coefficient_with_scattering_by_density_of_states_microvolt_per_K": {"300 K": -139, "600 K": -59, "900 K": -21}, "undoped_seebeck_coefficient_by_axis_microvolt_per_K": {"best conducting": {"300 K": 328, "600 K": 223, "900 K": 186}, "second": {"300 K": -222, "600 K": -136, "900 K": -114}, "third": {"300 K": -190, "600 K": -153, "900 K": -135}}, "undoped_conductivity_over_relaxation_time_1e18_per_ohm_m_s": {"300 K": 0.044, "600 K": 1.2, "900 K": 4.3}, "undoped_conductivity_over_relaxation_time_by_axis_1e18_per_ohm_m_s": {"best conducting": {"300 K": 0.081, "600 K": 2.1, "900 K": 7.6}, "second": {"300 K": 0.034, "600 K": 0.91, "900 K": 3.3}, "third": {"300 K": 0.018, "600 K": 0.5, "900 K": 1.8}}, "undoped_carriers_of_each_sign_per_cm3": {"300 K": 4.3e+17, "600 K": 1.2e+19, "900 K": 4.4e+19}, "fermi_level_below_the_valence_band_top_eV": {"300 K": [-0.11, -0.05, 0.02, 0.2], "600 K": [-0.14, -0.12, -0.03, 0.19], "900 K": [-0.15, -0.15, -0.07, 0.18]}, "conductivity_mass_in_electron_masses": {"300 K": [0.5, 0.5, 0.5, 0.53], "600 K": [0.51, 0.51, 0.52, 0.54], "900 K": [0.53, 0.53, 0.53, 0.55]}, "seebeck_mass_in_electron_masses": {"300 K": [2.0, 2.0, 2.0, 1.3], "600 K": [1.7, 1.7, 1.7, 1.3], "900 K": [1.5, 1.5, 1.5, 1.3]}, "highest_power_factor_over_relaxation_time_1e10_W_per_m_K2_s": {"300 K": 22, "600 K": 45, "900 K": 65}, "doping_at_that_power_factor_per_cm3": {"300 K": 2e+20, "600 K": 3e+20, "900 K": 5e+20}, "seebeck_coefficient_at_that_power_factor_microvolt_per_K": {"300 K": 158, "600 K": 162, "900 K": 156}, "gap_of_these_bands_eV": 0.24}, "structure": {"cell": {"a": 8.643, "b": 2.997, "c": 7.485, "beta": 118.93}, "sites": [["Os", "4i", 0.1552, 0, 0.2022], ["Si", "4i", 0.1421, 0, 0.5282], ["Si", "4i", 0.394, 0, 0.101]], "relaxed_in": "r²SCAN", "starting_structure": "a calculated one from the Materials Project"}, "ground_state": {"method": "r²SCAN", "program": "dft", "energy_above_hull_meV_per_atom": 72, "magnetic_order": "none"}, "notes_on_the_results": {"notes": ["The bands are r²SCAN's, corrected by a fit to HSE06's own levels at 78 k-points. Near the edges the fit misses a point that is left out of it by about 2 meV, on average.", "The bands have a gap of 0.24 eV, against an overlap of 0.11 eV in r²SCAN with spin–orbit coupling.", "Within 0.3 eV of their top, the valence bands have maxima at a point near k = (0.3, 0.45, 0.01) (4 valleys). Here k is in the reciprocal axes of the conventional cell. Valleys with a barrier of under 15 meV between them count as one.", "If the real crystal has a gap, even HSE06 may leave it too narrow or closed, since the structure was relaxed without one, which can move the bonds that set it.", "The undoped crystal's own electrons and holes change the coefficient by 10 μV/K or more up to 10¹⁸ per cm³ at 300 K, up to 10¹⁹ at 600 K and up to 10²⁰ at 900 K, and the second set's often at heavier doping and lower temperature too. Those values hang on the gap, and on giving electrons and holes the same relaxation time.", "The undoped values hang on the gap, and the coefficient above all on the assumption that electrons and holes have the same relaxation time. At 300, 600 and 900 K the two sets disagree even in its sign, so the bands alone don't settle it.", "The remaining notes are on the crystal's structure and ground state.", "The crystal lies 72 meV per atom above another structure of this formula, one from the Materials Project in space group Cmce.", "The ground state's bands, in r²SCAN, touch or overlap only slightly, and that functional can close a real gap."]}, "run_times": {"this_property": ["r²SCAN+SOC single point with band energies, 7 runs (6 atoms, 675 k-points): from 8 s (bands at 144 k-points) to 40 s (bands at 134 k-points) on 16 vCPUs, summing to 2.1 min.", "Gaussian-process model of a hybrid's correction to the bands, 3 runs: 1 to 2 s each on 4 vCPUs (Intel Xeon), summing to 4 s.", "HSE06+SOC single point with band energies, 2 runs (6 atoms, 108 k-points, light settings): 51 s (bands at 19 k-points) and 2.0 min (bands at 24 k-points) on 16 vCPUs (Intel Xeon).", "BoltzTraP2, band interpolation and Boltzmann transport (6 atoms, 3 bands, 667 irreducible k-points): 11 s on 4 vCPUs (Intel Xeon).", "BoltzTraP2, band interpolation and search for valleys (6 atoms, 3 bands, 667 irreducible k-points): 13 s on 4 vCPUs (Intel Xeon).", "Together these used 81 vCPU-minutes."]}}